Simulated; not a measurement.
{"step": "Ru(C6H6)(chd)* → Ru(cyclo[CH2CHCHCHCHCH])(C6H6)* + H*", "abbreviations": {"chd": "1,3-cyclohexadiene, C6H8", "C6H6": "benzene, C6H6"}, "face": "Ru(10-11)", "about": "Part of a network of reactions for the thermal atomic layer deposition of Ru on itself. The slab was cut from the crystal at rev-vdW-DF2's lattice (a = 2.711, c = 4.276 Å), and is 6.5 Å thick, with its lowest 50% of atoms held. In rev-vdW-DF2 its surface energy is 10% above that of the lowest face that was tried, (0001). In rev-vdW-DF2's tests of this slab with Cl, CO and an adatom, a finer k-mesh than the energies' moved an energy of adsorption by up to 0.02 eV (1.0%), a wider cell (where the site was the same) by 0.008 eV (0.4%), and more held layers by 0.09 eV (4.8%), where the percentages are of those energies' mean size.", "method": "Plane-wave PAW DFT in our DFT code. rev-vdW-DF2 made the structures and vibrations, from starts that learned potentials proposed, and r²SCAN+rVV10, optB88-vdW and RPBE are single points on those structures. optB88-vdW is close kin to rev-vdW-DF2, so their agreement shows little, and RPBE has no dispersion, so it binds large fragments too weakly. A star marks what is adsorbed. Each fragment is alone in its cell on a clean face, where a film that grows is crowded and rough. Energies are electronic, with no zero-point energy unless they say so. The slab is Ru96, with its lowest 48 atoms held, in a cell of 1.59 nm² by 27.5 Å, with a dipole correction. Its k-mesh is 2×2 shifted for structures and 2×2 shifted for energies, which are extrapolated from a Gaussian smearing of 0.2 eV. Each energy had a search for lower electronic states. rev-vdW-DF2's also tested for a magnet, and the other methods have spin only where it found one. Wavenumbers are with the slab held still, so by the reduced mass the stretch of a bond to one of its atoms is too low, by up to about half where that atom is much the lighter. Reactants and products are each at their lowest found, and apart, from runs that aren't among those timed here. For a metal complex that any cycle doses, a whole silane, H2, O2, O3 and N2O, that is only among the forms in which it lands from the gas. Free molecules and solids were relaxed in rev-vdW-DF2 too, in cells and meshes of their own, and each method has one cutoff for them and the slab. Atoms count as bonded within 1.22 times the sum of their covalent radii plus 0.1 Å, and hollows of different stacking aren't told apart.", "search": "The learned potential PET-MAD began 18 scans and 40 guesses with the bonds half made, and refined the lowest, which it also tried at 24 other places. Another learned potential climbed from 32 copies of the lowest tops. DFT tried 4 of the lowest paths, and a lower one may exist. Moves between sites and conformers are taken to be faster than the step. One calculator jumped between all these structures, which is the likely cause of any warning on its trajectory's energy.", "known_errors": ["Against 15 barriers of small molecules on Ru, Rh, Ir and NiAl, derived from measurements (three are those of functionals that match molecular beams, one of them RPBE), the mean absolute error was 0.41 eV (46% of the mean size) in rev-vdW-DF2, 0.50 (55%) in r²SCAN+rVV10, 0.35 (39%) in optB88-vdW and 0.16 (18%) in RPBE. On average rev-vdW-DF2 put the 7 from the gas 0.56 eV (77%) too low, the 5 splittings on the surface 0.29 eV (31%) too low and the 3 recombinations 0.28 eV (22%) too high. In rev-vdW-DF2, 29 differences between them of over 0.2 eV (0.87 on average) were 58% off, and 86% had the right sign. So rev-vdW-DF2 missed our pass mark (0.2 eV and 25%, with differences under 50% off and 85% right in sign). RPBE met it. Trends between faces are barely tested. No measured case had a halogen, a precursor or a large ligand, or was on Mo or a silicide.", "In all 26 whole reactions that were checked against tabulated enthalpies (of metal halides, carbonyls and RuO₄), all four methods put the way from the gaseous precursor to the film too far uphill, by a mean 1.6 to 1.9 eV a molecule (47% to 57% of the mean size). Their spread doesn't show this error, and how it's shared among the steps is unknown.", "A random 162 steps were searched again on PET-MAD alone, about three times as hard and from another seed. In rev-vdW-DF2 its top was over 0.1 eV lower (about 14% of a typical barrier) in 24, and that much higher in 11. Only 10 of the lower ones were converged saddles that lead to the products, and those were at most 0.5 eV lower.", "As a test of the program alone, VASP made r²SCAN+rVV10 single points on the same structures for 1099 steps of smaller fragments without spin. Its barriers differed from our DFT code's by a mean 0.004 eV (0.6% of their mean size), and by at most 0.03."], "outcome": "The top is a saddle that was converged on DFT's forces, with a negative curvature along its mode. DFT relaxations from its two sides gave the structures before and after it. Those could stop at 0.05 eV/Å, so either may be a shelf and no true minimum.", "top_above_the_reactants_eV": {"rev-vdW-DF2": 0.82, "r²SCAN+rVV10": 0.8, "optB88-vdW": 0.89, "RPBE": 1.04, "range": "0.24 eV, 27% of their mean size (0.09 eV without RPBE)"}, "top_above_the_free_molecule_eV": {"rev-vdW-DF2": -1.14, "r²SCAN+rVV10": -1.55, "optB88-vdW": -0.99, "RPBE": 0.9, "range": "2.45 eV, 214% of their mean size (0.56 eV without RPBE)", "signs": "differ, but only by RPBE's"}, "reaction_energy_eV": {"rev-vdW-DF2": -3.57, "r²SCAN+rVV10": -3.92, "optB88-vdW": -3.38, "RPBE": -2.15, "range": "1.77 eV, 54% of their mean size (0.54 eV without RPBE)", "signs": "agree"}, "rates": {"about": "By transition-state theory, at kT/h over the highest in free energy of the top and the two sides, with no tunnelling, diffusion or count of equivalent paths. Where two fragments meet, a constant is per site, and is to be multiplied by both coverages. The adsorbate's atoms vibrate harmonically on a rigid slab, with imaginary modes and those under 50 cm⁻¹ raised to that, which understates the entropy of what is loosely bound.", "°C": [200, 300, 400], "forward": {"rev-vdW-DF2_zero_point_change_to_the_top_eV": -0.2, "rev-vdW-DF2_prefactor_over_the_top_at_300_°C_per_s": "6.7e+12", "log10_rate_constant_per_s": {"rev-vdW-DF2": [6.2, 7.4, 8.3], "r²SCAN+rVV10": [6.4, 7.6, 8.4], "optB88-vdW": [5.4, 6.8, 7.7], "RPBE": [3.8, 5.4, 6.6], "range": [2.6, 2.2, 1.8], "range_without_RPBE": [1.0, 0.8, 0.7]}}, "backward": {"rev-vdW-DF2_zero_point_change_to_the_top_eV": 0.04, "rev-vdW-DF2_prefactor_over_the_top_at_300_°C_per_s": "8.3e+13", "log10_rate_constant_per_s": {"rev-vdW-DF2": [-33.3, -25.0, -19.2], "r²SCAN+rVV10": [-36.8, -27.9, -21.7], "optB88-vdW": [-32.0, -24.0, -18.3], "RPBE": [-20.5, -14.5, -10.2], "range": [16.3, 13.4, 11.5], "range_without_RPBE": [4.8, 3.9, 3.4]}}, "from_the_gas": {"about": "Of an ideal gas that is trapped at every collision, and then either leaves or takes this step, on 15 sites a nm².", "collisions_per_site_and_s_at_10_Pa": [5000.0, 4600.0, 4200.0], "log10_chance_per_collision": {"rev-vdW-DF2": [0.0, 0.0, 0.0], "r²SCAN+rVV10": [0.0, 0.0, 0.0], "optB88-vdW": [0.0, 0.0, 0.0], "RPBE": [-13.0, -11.6, -10.6], "range": [13.0, 11.6, 10.6], "range_without_RPBE": [0.0, 0.0, 0.0]}}}, "in_rev-vdW-DF2": {"apart": {"Ru(C6H6)(chd)*": "C to 1 Ru (×5)", "Ru(cyclo[CH2CHCHCHCHCH])(C6H6)*": "Ru to 5 Ru; C to 1 Ru (×9)", "H*": "H to 3 Ru"}, "along_the_path": {"before": {"eV_against_the_top_on_the_structures_mesh": -0.06, "parting_C11–H12_Å": 1.21, "bonded": "C to 2 Ru; H to 1 Ru (×2); C to 1 Ru (×3)"}, "top": {"eV_against_the_top_on_the_structures_mesh": 0.0, "parting_C11–H12_Å": 1.44, "bonded": "C to 2 Ru; H to 1 Ru (×2); C to 1 Ru (×3)"}, "after": {"eV_against_the_top_on_the_structures_mesh": -0.52, "parting_C11–H12_Å": 2.33, "bonded": "C to 2 Ru; H to 1 Ru; C to 1 Ru (×3); H to 3 Ru"}}, "at_the_top": {"bonds_to_the_slab_Å": {"C2–Ru(s)": [2.16, 2.31], "H3–Ru(s)": [1.84], "C4–Ru(s)": [2.35], "C11–Ru(s)": [2.25], "H12–Ru(s)": [1.72], "C14–Ru(s)": [2.27]}, "own_bonds_Å": {"Ru1–C2": 2.25, "C2–H3": 1.19, "Ru1–C4": 2.18, "C2–C4": 1.51, "Ru1–C6": 2.13, "C4–C6": 1.45, "C6–C8": 1.51, "C8–C11": 1.54, "Ru1–C14": 2.35, "C2–C14": 1.5, "C11–C14": 1.49, "Ru1–C16": 2.19, "Ru1–C18": 2.17, "C16–C18": 1.43, "Ru1–C20": 2.2, "C18–C20": 1.43, "Ru1–C22": 2.29, "C20–C22": 1.42, "Ru1–C24": 2.24, "C22–C24": 1.42, "Ru1–C26": 2.23, "C16–C26": 1.42, "C24–C26": 1.43}, "bader_charge_e": -0.06, "bader_charges_e": {"Ru1": 0.68, "C2": -0.27, "C4": -0.2, "C6": -0.1, "C8": 0.06, "C11": -0.08, "C14": -0.24, "C16": -0.07, "C18": -0.08, "C20": -0.07, "C22": -0.07, "C24": -0.09, "C26": -0.08}, "work_function_eV": {"clean": 5.2, "with_it": 3.67}, "d_band_centre_of_the_bonded_atoms_when_clean_eV": -1.37, "largest_move_of_a_slab_atom_Å": 0.13, "wavenumbers_cm-1": "732i 31 41 45 79 80 104 125 176 219 233 294 310 336 353 390 399 417 422 453 489 522 545 593 594 600 607 746 777 782 806 818 838 851 860 865 907 914 917 930 934 952 966 986 989 1002 1065 1079 1105 1125 1125 1135 1142 1171 1231 1265 1286 1296 1314 1324 1352 1373 1402 1418 1424 1473 1486 1721 1981 2760 2843 2961 2995 3029 3049 3073 3081 3087 3090 3099 3110", "structure_Å": "Ru1 0.00 0.00 3.81; C2 -0.34 0.08 1.59; H3 0.30 -0.93 1.57; C4 -1.63 -0.01 2.36; H5 -2.16 -0.97 2.42; C6 -1.82 1.02 3.36; H7 -2.67 0.87 4.04; C8 -1.52 2.46 3.02; H9 -1.55 3.08 3.93; H10 -2.31 2.86 2.33; C11 -0.13 2.56 2.37; H12 -0.34 3.65 1.45; H13 0.58 3.15 2.95; C14 0.48 1.29 1.91; H15 1.58 1.18 1.96; C16 -0.08 -0.18 6.00; H17 -0.76 0.35 6.67; C18 -0.50 -1.40 5.39; H19 -1.49 -1.81 5.59; C20 0.37 -2.07 4.46; H21 0.03 -2.98 3.96; C22 1.66 -1.54 4.18; H23 2.30 -2.02 3.44; C24 2.02 -0.29 4.73; H25 2.95 0.18 4.42; C26 1.18 0.38 5.67; H27 1.48 1.34 6.09; Ru(s) 0.28 -1.18 -0.25; Ru(s) -1.82 0.49 0.07; Ru(s) -0.01 2.61 0.12"}}, "notes": ["Ru(C6H6)(chd)* is taken as it lands from the gas, with no full bond from its Ru to the slab. A form with one may be much lower, and may be the one in which it lands on another face.", "Whatever has over nine atoms other than H is in a wider cell than the rest. Each energy is taken against its own cell's clean slab."], "doubts": ["Some of these results are doubtful; see the notes after them."], "notes_on_the_results": {"doubts": ["Ru(cyclo[CH2CHCHCHCHCH])(C6H6)* has a ring that lies on the slab, and holds its Ru by only one carbon, so it's well on the way to splitting."]}, "run_times": ["a search for a fragment's poses with the learned potential PET-MAD (123 atoms): 1,108 s on 16 vCPUs (AMD EPYC).", "a search for a step's saddles with the learned potential PET-MAD (123 atoms): 3,634 s on 16 vCPUs (AMD EPYC).", "rev-vdW-DF2 search for a saddle and its ends in our DFT code, with the learned potential PET-MAD choosing the steps, 2 runs (123 atoms): 2,012 to 14,798 s each on 16 vCPUs (Intel Xeon).", "rev-vdW-DF2 relaxation of a slab in our DFT code (96 atoms): 107 s on 16 vCPUs (Intel Xeon).", "rev-vdW-DF2 single point on a slab in our DFT code, with a search for lower electronic states, 3 runs (96 to 123 atoms): 41 to 2,158 s each on 16 vCPUs (AMD EPYC, Intel Xeon).", "r²SCAN+rVV10 single point on a slab in our DFT code, with a search for lower electronic states, 2 runs (96 to 123 atoms): 284 to 401 s each on 16 vCPUs (AMD EPYC, Intel Xeon).", "optB88-vdW single point on a slab in our DFT code, with a search for lower electronic states, 2 runs (96 to 123 atoms): 58 to 84 s each on 16 vCPUs (AMD EPYC).", "RPBE single point on a slab in our DFT code, with a search for lower electronic states, 2 runs (96 to 123 atoms): 48 to 94 s each on 16 vCPUs (AMD EPYC).", "searches for saddles and their ends with a learned potential, and not DFT (123 atoms): 29 s on one shared H100.", "rev-vdW-DF2 force constants of an adsorbate by finite differences in our DFT code, 5 runs (123 atoms): 1,298 to 6,875 s each on 16 vCPUs (AMD EPYC, Intel Xeon)."]}